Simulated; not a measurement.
{"formula": "PdSeO3", "space_group": "P2_1/m", "property": "point defect", "of": {"defect": "O vacancy", "site": ["O", "4f", 0.2966, 0.5395, 0.2901]}, "method": {"name": "DD-RSH-CAM supercell at one k-point, with the atoms held where r²SCAN+rVV10 left them after a search in PBEsol, and corrected for its size", "program": "VASP 6.6.1, with our DFT code for the band gap and the permittivities, and pydefect 0.10.1 for the correction", "known_error": "Seven anion vacancies' levels were 0.2 eV from measured ones on average."}, "notes": ["Charges from +2 to −2 were calculated, in a supercell of 60 atoms whose images lie 9.9 Å apart. There, at one mean-value k-point, away from Γ, VASP relaxed twelve defect structures with PBEsol, and then, with r²SCAN+rVV10, the best at each charge that the defect held. A relaxation stops, often at its first step in the second functional, once it is predicted to gain under 4 meV more in the first or 8 meV in the second, and that gain is counted. One that runs out of steps may have up to 50 meV left. The size correction (after Kumagai and Oba) uses a static permittivity of 5.1 to 7.5 by axis. Of two sites it is on the one that is lowest at a charge of +2, by 0.61 eV in PBEsol. Its other charges were started only there, and on another site its levels may differ.", "VASP then ran DD-RSH-CAM on three of the defect's structures and on the perfect cell, with the atoms held. Those are the states that were stable in r²SCAN or might become so, and the hybrid hasn't tested any other charge. The valence-band top is the perfect cell's highest level, moved by r²SCAN's step from its k-point to the true top, and the gap of 4.5 eV is DD-RSH-CAM's by our DFT code. DD-RSH-CAM's share of exact exchange falls from 100% at short range to 21% at long range, which is the inverse of the crystal's electronic permittivity, and is half way between at 0.4 Å. Where a band edge is made of d levels whose shell isn't full, DD-RSH-CAM's gap can be far too wide: by 1 to 3 eV in the monoxides from MnO to NiO (Liu et al., 2020, J. Phys.: Condens. Matter 32, 015502). In our tests it is 0.7 eV too wide in TiO₂, whose shell is empty, and in LiCoO₂, whose cobalt has no moment, it is 6.5 eV where HSE06 gives 4.2.", "The remaining notes are on the crystal's structure and ground state.", "In our tests on compounds of Rh, Ir, Pd, Pt or Au with oxygen or a halogen, the gap in r²SCAN+rVV10 was typically 30 to 50% narrower than HSE06's, which may itself be too wide."], "caution": "Some of these results are doubtful; see the notes after them.", "structure": {"cell": {"a": 3.87, "b": 6.385, "c": 6.112, "beta": 96.4}, "sites": [["Pd", "2a", 0, 0, 0], ["Se", "2e", 0.4376, 0.25, 0.6696], ["O", "2e", 0.2926, 0.25, 0.9411], ["O", "4f", 0.2966, 0.5395, 0.2901]], "relaxed_in": "r²SCAN+rVV10", "starting_structure": "a measured one from the Crystallography Open Database"}, "values": {"host_band_gap_eV": 4.49, "stable_charges": [0, -1], "transition_levels": [{"charges": "0/-1", "above_valence_band_eV": 3.73, "below_conduction_band_eV": 0.75}]}, "ground_state": {"method": "r²SCAN+rVV10", "program": "our DFT code", "energy_above_hull_meV_per_atom": 5, "magnetic_order": "none"}, "notes_on_the_results": {"notes": ["As the Fermi level rises through the gap, the defect's charge goes from 0 to −1. (0/−1) lies 3.73 eV above the valence-band top and 0.75 eV below the conduction-band bottom. No positive state was found to be stable in the gap.", "Counting from the valence-band top, the study from r²SCAN+rVV10's energies, in HSE06's gap of 2.8 eV, has (0/−1) at 2.36 eV. That puts (0/−1) 0.48 eV below HSE06's conduction-band bottom.", "At a charge of 0, its nearest Se (at first 1.69 Å away) moves about 0.5 Å inwards, and its nearest Pd (at first 2.02 Å away) moves about 0.1 Å inwards. At a charge of −1, with one unpaired electron and 65% of the atoms' spin on one Pd, its nearest Se (at first 1.69 Å away) moves about 0.55 Å inwards, and its nearest Pd (at first 2.02 Å away) moves about 0.1 Å inwards.", "At a charge of −1, DD-RSH-CAM leaves a force of 2.9 eV/Å, net of any in the perfect cell, on an atom, so that state might gain up to some tenths of an eV by relaxing."]}, "run_times": {"this_property": ["Our DFT code, r²SCAN DFPT permittivity and Born charges with their ground state (10 atoms, 108 k-points, further k-points of its own for the field's response): 18 s on 16 vCPUs (AMD EPYC).", "Our DFT code, RPA@r²SCAN dielectric matrix at one q-point with its ground state (10 atoms, 4 k-points, 626 empty bands, 150 eV screening cutoff): 10 s on 16 vCPUs (AMD EPYC).", "Our DFT code, DD-RSH-CAM single point (10 atoms, 112 k-points): 81 s on 16 vCPUs (AMD EPYC).", "Our DFT code, DD-RSH-CAM's screened stand-in single point with band energies (10 atoms, 112 k-points, bands at 3 k-points): 1.8 min on 16 vCPUs (AMD EPYC).", "Our DFT code, r²SCAN single point, 2 runs (10 atoms): 4 s (60 k-points) and 9 s (240 k-points) on 4 vCPUs (Intel Xeon 6975P-C).", "Our DFT code, r²SCAN single point with band energies, 4 runs (10 atoms): from 6 s (60 k-points, bands at 29 k-points) to 31 s (60 k-points, bands at 144 k-points) on 4 vCPUs (Intel Xeon), summing to 61 s.", "Our DFT code, HSE06 single point with band energies (10 atoms, 112 k-points, bands at 3 k-points): 76 s on 16 vCPUs (AMD EPYC).", "Our DFT code, r²SCAN DFPT Γ-point phonons, permittivity and Born charges with their ground state (10 atoms, 108 k-points, further k-points of its own for the field's response): 64 s on 4 vCPUs (AMD EPYC 9R45).", "pydefect, finite-size charge corrections, 13 runs: 2 to 3 s each on 4 vCPUs, summing to 32 s.", "Its runs, timed or not, include those on the perfect crystal, and the semilocal search for the defect's structures."]}}